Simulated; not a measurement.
{"formula": "ZrRu4Si2", "space_group": "Pnma", "property": "relaxed structure and formation energy", "method": {"name": "r²SCAN", "program": "dft", "known_error": "On alloys and other crystals with few anions or none in our tests, it missed measured formation enthalpies by 0.05 eV per atom and volumes by 1.5% on average. Its competing phases and elements may have used any of our builds. Put on one zero, their energies agreed within 0.13 meV per atom in nine of ten, but about one magnetic run in fifty ended in another state."}, "notes": ["A learned potential took the relaxation's first steps, and DFT finished it. No distortion of lower symmetry was looked for, except any that an order of spins or orbitals brings, so the crystal may be unstable against one.", "The hull is built from a list of measured and predicted phases of these elements, in the same method. Most of those were relaxed by a learned potential and then loosely by DFT, which in a few left the potential's cell as it was.", "In our tests the cohesive energies of 22 transition metals missed by 0.4 eV per atom on average, and a compound carries its elements' errors in proportion.", "The states at the Fermi level are averaged over about 0.1 eV.", "A label such as Ru1 counts that element's sites, in the structure's order.", "The formation energy is relative to ω-Zr (lower in r²SCAN than its usual form), hcp Ru and diamond Si."], "caution": "Some of these results are doubtful; see the notes after them.", "structure": {"cell": {"a": 16.249, "b": 4.095, "c": 6.029}, "sites": [["Zr", "4c", 0.1398, 0.25, -0.0002], ["Ru", "4c", 0.0703, 0.25, 0.5116], ["Ru", "4c", 0.3145, 0.25, 0.7816], ["Ru", "4c", 0.3136, 0.25, 0.2104], ["Ru", "4c", 0.4634, 0.25, 0.6465], ["Si", "4c", 0.2154, 0.25, 0.4978], ["Si", "4c", 0.4596, 0.25, 0.2483]], "relaxed_in": "r²SCAN", "before_relaxation": {"source": "a guess, made by putting other elements into another crystal's structure, and relaxing or resizing it with learned potentials", "space_group": "Pnma", "cell": {"a": 16.233, "b": 4.111, "c": 5.989}, "sites": [["Zr", "4c", 0.1412, 0.25, 0.0072], ["Ru", "4c", 0.0717, 0.25, 0.5113], ["Ru", "4c", 0.3145, 0.25, 0.7919], ["Ru", "4c", 0.3158, 0.25, 0.2291], ["Ru", "4c", 0.4635, 0.25, 0.6439], ["Si", "4c", 0.2151, 0.25, 0.5109], ["Si", "4c", 0.462, 0.25, 0.2461]]}}, "values": {"formation_energy_eV_per_atom": -0.696, "energy_above_hull_meV_per_atom": 0, "cohesive_energy_eV_per_atom": 6.44, "band_gap_eV": 0.0, "states_at_fermi_level_per_eV_per_atom": 0.22, "unenhanced_sommerfeld_coefficient_mJ_per_K2_per_mol_of_atoms": 0.51, "density_g_per_cm3": 9.13, "volume_Å3_per_atom": 14.33, "magnetic_order": "none", "dimensions_of_bonding": 3, "is_polar": false, "nearest_neighbours_Å": {"Ru–Si": 2.35, "Zr–Ru": 2.76}, "neighbours": {"Zr": "11 Ru at 2.76 to 3.29 Å and 7 Si at 3.02 to 3.30 Å", "Ru1": "4 Si (1 at 2.36, 1 at 2.39 and 2 at 2.54 Å), 9 Ru (1 at 2.70 and 8 at 3.03 to 3.10 Å) and 2 Zr at 3.15 and 3.29 Å", "Ru2": "3 Si (1 at 2.35 and 2 at 2.48 Å), 6 Ru (2 at 2.55 to 2.59 and 4 at 2.95 to 3.10 Å) and 3 Zr (2 at 2.76 and 1 at 3.13 Å)", "Ru3": "4 Si (1 at 2.35, 1 at 2.38 and 2 at 2.46 Å), 5 Ru (1 at 2.59, 2 at 2.95 and 2 at 3.03 Å) and 3 Zr (2 at 2.79 and 1 at 3.10 Å)", "Ru4": "3 Si (1 at 2.40 and 2 at 2.48 Å), 6 Ru at 2.55 to 3.06 Å and 3 Zr (2 at 2.79 and 1 at 3.00 Å)", "Si1": "7 Ru at 2.35 to 2.48 Å and 2 Zr at 3.12 Å", "Si2": "7 Ru at 2.38 to 2.54 Å and 2 Zr at 3.02 Å"}, "shortest_distances_of_other_pairs_Å": {"Si–Si": 3.81}, "lowest_mixture_of_other_formulas": [{"formula": "Ru2ZrSi", "space_group": "Fm-3m", "share_of_atoms": 0.571, "formation_energy_eV_per_atom": -0.794, "structure_is_from": "the Materials Project"}, {"formula": "RuSi", "space_group": "P2_13", "share_of_atoms": 0.286, "formation_energy_eV_per_atom": -0.66, "structure_is_from": "the Materials Project"}, {"formula": "Ru", "share_of_atoms": 0.143}], "energy_above_that_mixture_meV_per_atom": -53}, "notes_on_the_results": {"notes": ["Learned potentials relaxed some other structures of this formula and put them higher, and DFT didn't calculate them, so one may still be lower.", "No lower state came from starting with parallel or opposed spins.", "It has no gap, as the valence and conduction bands overlap, by at least 0.27 eV."]}, "run_times": {"relaxation_and_ground_state": ["The learned potential PET-MAD, first guess at the structure, which DFT may not use (28 atoms): 15 s on 4 vCPUs (AMD EPYC).", "r²SCAN single point (28 atoms, 24 k-points, spin-polarised): 38 s on 4 vCPUs (Intel Xeon).", "r²SCAN single point, 12 runs: from 8 s (28 atoms, 100 k-points, light settings) to 1.8 min (56 atoms, 48 k-points, spin-polarised, light settings) on 16 vCPUs (Intel Xeon), summing to 7.7 min.", "r²SCAN relaxation (28 atoms, 100 k-points, 7 steps): 39 s on 16 vCPUs (Intel Xeon).", "r²SCAN single point with band energies, 3 runs (28 atoms, 120 k-points): from 25 s (bands at 17 k-points) to 48 s (bands at 134 k-points) on 16 vCPUs (Intel Xeon), summing to 98 s.", "Together these used 2.7 vCPU-hours."]}}